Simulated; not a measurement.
{"formula": "Li2PtF6", "space_group": "P4_2/mnm", "property": "band gap under pressure", "method": {"name": "r²SCAN, from cells of slightly less and more volume with the shape and atoms relaxed, at 0 K", "program": "dft", "known_error": "In our tests of r²SCAN on nine mostly stiff crystals without moments, the gap's dE/d ln V was on average 1.0 eV from the measured one and its dE/dP 7 meV per GPa, though a soft crystal's error per GPa can be many times that."}, "notes": ["The slopes leave out spin–orbit coupling, which can change them.", "The remaining notes are on the crystal's structure and ground state.", "In our tests on compounds of Rh, Ir, Pd, Pt or Au with oxygen or a halogen, the gap in r²SCAN was typically 30 to 50% narrower than HSE06's, which may itself be too wide.", "With spin–orbit coupling a gap in r²SCAN is usually too narrow, so it needn't be nearer the real one than the gap without."], "caution": "Some of these results are doubtful; see the notes after them.", "structure": {"cell": {"a": 4.624, "c": 9.117}, "sites": [["Li", "4e", 0, 0, 0.3366], ["Pt", "2a", 0, 0, 0], ["F", "4f", 0.2973, 0.2973, 0], ["F", "8j", 0.3063, 0.3063, 0.3379]], "relaxed_in": "r²SCAN", "starting_structure": "a calculated one from the Materials Project"}, "values": {"gap_slope_with_pressure_meV_per_GPa": 14.9, "gap_slope_with_log_volume_eV": -0.85, "least_direct_gap_slope_with_log_volume_eV": -1.14, "hydrostatic_bulk_modulus_GPa": 57.0}, "ground_state": {"method": "r²SCAN", "program": "dft", "energy_above_hull_meV_per_atom": 0, "band_gap_eV": 3.09, "band_gap_with_spin_orbit_eV": 2.93, "magnetic_order": "none"}, "notes_on_the_results": {"notes": ["With 2% less and more volume (steps of 0.02 in ln V), and the shape and atoms relaxed, the pressure changes by +1.21 and −1.07 GPa, which is a bulk modulus of 57.0 GPa. Each 1% of volume changes a by 0.35% and c by 0.31%.", "The r²SCAN gap changes by +18 meV when squeezed and by −16 meV when stretched, so dE/d ln V is −0.85 eV and dE/dP is 14.9 meV per GPa.", "The least direct gap changes by +24 meV when squeezed and by −22 meV when stretched, so its dE/d ln V is −1.14 eV and its dE/dP is 20.1 meV per GPa.", "A slope of under 1 eV in the volume is within the method's error, so even its sign is unsure.", "The remaining notes are on the crystal's structure and ground state.", "The crystal's relaxation began in space group P2_1/c with 18 atoms in the primitive cell, and ended within 0.03 Å of the higher symmetry of space group P4_2/mnm."]}, "run_times": {"this_property": ["r²SCAN relaxation in a fixed cell, 6 runs (18 atoms, 196 k-points): from 9 s (1 step) to 15 s (5 steps) on 16 vCPUs (AMD EPYC), summing to 71 s.", "r²SCAN single point with band energies, 3 runs (18 atoms, 48 k-points): from 13 s (bands at 48 k-points) to 14 s (bands at 49 k-points) on 4 vCPUs (AMD EPYC), summing to 40 s.", "Together these used 22 vCPU-minutes."]}}